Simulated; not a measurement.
{"formula": "Ga5P3Se3", "space_group": "Pmm2", "property": "a calculation that gave no result", "of": {"calculation": "a switching path"}, "method": {"name": "a switching path, for the crystal as relaxed in r²SCAN", "program": "The DFT code for the ground state"}, "structure": {"cell": {"a": 3.86, "b": 11.578, "c": 5.509}, "sites": [["Ga", "1a", 0, 0, 0], ["Ga", "2g", 0, 0.3365, 0.0084], ["Ga", "2h", 0.5, 0.1632, 0.4969], ["P", "1c", 0.5, 0, 0.7516], ["P", "2g", 0, 0.1667, 0.2493], ["Se", "1b", 0, 0.5, 0.2591], ["Se", "2h", 0.5, 0.3412, 0.7306]], "relaxed_in": "r²SCAN", "starting_structure": "a calculated one, made by putting other elements into a structure from the Materials Project or the Crystallography Open Database and relaxing it with the learned potential PET-OMat"}, "ground_state": {"method": "r²SCAN", "program": "dft", "energy_above_hull_meV_per_atom": 6, "magnetic_order": "none"}, "notes_on_the_results": {"notes": ["The polarisation would be the change from a reference, a non-polar structure halfway to the reversed crystal, and each one that DFT was given couldn't be relaxed, or changed too far as it relaxed. The search found only far references, which take a large shear, or a shift of over 1.2 Å for some atom or 0.56 Å as a root mean square. A real crystal may well not switch by so long a route.", "The remaining notes are on the crystal's structure and ground state.", "At its size, the gap in r²SCAN is typically 20 to 40% too narrow, by our tests, and can be under half the real one."]}, "run_times": {"this_calculation": ["The learned potential PET-OMat, screening of polarisation-switching paths (11 atoms, 2 paths): 25 s on 4 vCPUs (AMD EPYC).", "r²SCAN relaxation, 2 runs (11 atoms, 32 k-points): 28 s (16 steps) and 34 s (21 steps) on 4 vCPUs (AMD EPYC).", "r²SCAN relaxation, 4 runs (11 atoms): from 12 s (484 k-points, 4 steps) to 27 s (420 k-points, 4 steps) on 16 vCPUs (Intel Xeon), summing to 81 s.", "r²SCAN single point, 2 runs (11 atoms): 30 s (484 k-points) and 38 s (420 k-points) on 4 vCPUs (Intel Xeon).", "Together these used 32 vCPU-minutes."]}}